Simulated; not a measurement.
{"formula": "Y2AuAl8", "space_group": "P4/mmm", "property": "relaxed structure and formation energy", "method": {"name": "r²SCAN", "program": "our DFT code", "known_error": "On alloys and other crystals with few anions or none in our tests, it missed measured formation enthalpies by 0.05 eV per atom and volumes by 1.5% on average. Its competing phases and elements may have used any of our builds. Put on one zero, their energies agreed within 0.13 meV per atom in nine of ten, but about one magnetic run in fifty ended in another state."}, "notes": ["A learned potential took the relaxation's first steps, and DFT finished it. No distortion of lower symmetry was looked for, except any that an order of spins or orbitals brings, so the crystal may be unstable against one.", "The values with spin–orbit coupling rest on a further run, with no atom moved. All the others leave it out. In our tests on six compounds, our DFT code and VASP differed by 0.01 eV per atom on average in the coupling's effect on the formation energy.", "The hull is built from a list of measured and predicted phases of these elements, in the same method. Most of those were relaxed by a learned potential and then loosely by DFT, which in a few left the potential's cell as it was.", "In our tests the cohesive energies of 22 transition metals missed by 0.4 eV per atom on average, and a compound carries its elements' errors in proportion.", "The states at the Fermi level are averaged over about 0.1 eV.", "A label such as Al1 counts that element's sites, in the structure's order.", "The formation energy is relative to hcp Y (ferromagnetic in r²SCAN, unlike the real metal; the moments lower that metal by about 40 meV per Y atom), fcc Au and fcc Al.", "Our list of phases has no other structure of this formula, so none was compared."], "structure": {"cell": {"a": 4.31, "c": 11.207}, "sites": [["Y", "2g", 0, 0, 0.3149], ["Au", "1a", 0, 0, 0], ["Al", "2e", 0, 0.5, 0.5], ["Al", "2h", 0.5, 0.5, 0.3054], ["Al", "4i", 0, 0.5, 0.1302]], "relaxed_in": "r²SCAN", "before_relaxation": {"source": "a calculated one from the Alexandria database", "space_group": "P4/mmm", "cell": {"a": 4.317, "c": 11.363}, "sites": [["Y", "2g", 0, 0, 0.3162], ["Au", "1a", 0, 0, 0], ["Al", "2e", 0, 0.5, 0.5], ["Al", "2h", 0.5, 0.5, 0.3056], ["Al", "4i", 0, 0.5, 0.1312]]}}, "values": {"formation_energy_eV_per_atom": -0.394, "energy_above_hull_meV_per_atom": 78, "cohesive_energy_eV_per_atom": 4.07, "band_gap_eV": 0.0, "states_at_fermi_level_per_eV_per_atom": 0.36, "unenhanced_sommerfeld_coefficient_mJ_per_K2_per_mol_of_atoms": 0.84, "density_g_per_cm3": 4.71, "volume_Å3_per_atom": 18.92, "magnetic_order": "none", "formation_energy_with_spin_orbit_eV_per_atom": -0.404, "band_gap_with_spin_orbit_eV": 0.0, "states_at_fermi_level_with_spin_orbit_per_eV_per_atom": 0.35, "dimensions_of_bonding": 3, "is_polar": false, "nearest_neighbours_Å": {"Au–Al": 2.6, "Al–Al": 2.92, "Y–Al": 2.99}, "neighbours": {"Y": "12 Al (8 at 2.99 and 4 at 3.05 Å) [cuboctahedron]", "Au": "8 Al at 2.60 Å [cube]", "Al1": "4 Y at 2.99 Å and 8 Al (4 at 3.05 and 4 at 3.07 Å) [cuboctahedron]", "Al2": "8 Al (4 at 2.92 and 4 at 3.07 Å) and 4 Y at 3.05 Å [cuboctahedron]", "Al3": "2 Au at 2.60 Å (112° apart), 7 Al (3 at 2.92 and 4 at 3.05 Å) and 2 Y at 2.99 Å"}, "shortest_distances_of_other_pairs_Å": {"Y–Au": 3.53}, "lowest_mixture_of_other_formulas": [{"formula": "YAl3", "space_group": "P6_3/mmc", "share_of_atoms": 0.727, "formation_energy_eV_per_atom": -0.468, "structure_is_from": "the Materials Project"}, {"formula": "AuAl2", "space_group": "Fm-3m", "share_of_atoms": 0.273, "formation_energy_eV_per_atom": -0.483, "structure_is_from": "the Materials Project"}], "energy_above_that_mixture_meV_per_atom": 78}, "notes_on_the_results": {"notes": ["No moments survive from a start with parallel spins."]}, "run_times": {"relaxation_and_ground_state": ["The learned potential PET-MAD, first guess at the structure, which DFT may not use (11 atoms): 10 s on 4 vCPUs (AMD EPYC).", "Our DFT code, r²SCAN single point, 4 runs (11 atoms): from 8 s (50 k-points, spin-polarised) to 17 s (144 k-points, spin-polarised, light settings) on 4 vCPUs, summing to 51 s.", "Our DFT code, r²SCAN relaxation, 2 runs (11 atoms, 5 steps): 5 s (196 k-points) and 6 s (384 k-points) on 16 vCPUs (AMD EPYC).", "Our DFT code, r²SCAN single point with band energies (11 atoms, 256 k-points, bands at 121 k-points): 8 s on 16 vCPUs (AMD EPYC).", "Our DFT code, r²SCAN single point with density of states (11 atoms, 147 k-points, 1,176-point k-mesh for the density of states): 10 s on 16 vCPUs (AMD EPYC).", "Our DFT code, r²SCAN+SOC single point with density of states (11 atoms, 147 k-points, 1,176-point k-mesh for the density of states): 16 s on 16 vCPUs (AMD EPYC).", "Together these used 16 vCPU-minutes."]}}